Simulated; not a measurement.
{"formula": "SrCu2Ge2", "space_group": "P4/nmm", "property": "optical response and colour of a metal", "method": {"name": "r²SCAN", "program": "dft", "known_error": "In our tests on 21 metals, its reflectance near 633 nm missed the measured one by 4 percentage points in the median, but by 19 to 28 in copper, TiN and AuAl₂, and in an earlier test by 38 in VN."}, "notes": ["The spectrum is that of independent particles, without local fields or spin–orbit coupling. The free electrons' damping isn't calculated, but taken as 0.1 eV. The transitions between bands are smeared by 0.1 eV, and their lifetimes, which would smooth peaks and dips, are left out.", "A reflectance is a flat surface's at normal incidence, and the colour is that of its mirror reflection in daylight. They and ε are means over polarisations. The film is free-standing and has that mean ε, and the sunlight is AM1.5G. The sphere is far smaller than the wavelength, and a value for a range is a mean over photon energy. The dip is the lowest clear local minimum from 390 to 750 nm, and its place is only rough.", "r²SCAN puts the filled d bands of Cu too high, so any transitions from them begin too low, in a true metal by some tenths of an eV.", "The lowest plasmon is taken as the first energy at which ε₁ rises through zero with an ε₂ under 2, or under 5 if that zero is sharp. The strongest peak of energy loss can lie far higher. Over 8 eV ε₁ often grazes zero, so the plasmon can be many eV wide, and another zero could have counted. Its energy hasn't been tested against measurement."], "caution": "The crystal's structure or ground state is in some doubt; see the notes after the results.", "structure": {"origin_choice": 2, "cell": {"a": 4.251, "c": 10.188}, "sites": [["Sr", "2c", 0.25, 0.25, 0.2461], ["Cu", "2a", 0.75, 0.25, 0], ["Cu", "2c", 0.25, 0.25, 0.6296], ["Ge", "2b", 0.75, 0.25, 0.5], ["Ge", "2c", 0.25, 0.25, 0.8751]], "relaxed_in": "r²SCAN", "starting_structure": "a calculated one from the Alexandria database"}, "values": {"unscreened_plasma_energy_of_free_electrons_eV": 5.73, "least_unscreened_plasma_energy_over_polarisations_eV": 4.56, "polarisation_of_plasmon_and_onset": "across c", "lowest_plasmon_eV": 13.61, "interband_onset_eV": null, "reflectance_percent": {"450 nm": 27, "550 nm": 57, "633 nm": 68, "650 nm": 70}, "permittivity_at_633_nm": {"ε1": -9.1, "ε2": 7.9}, "dip_in_reflectance": {"wavelength_nm": 440, "reflectance_percent": 24}, "interband_ε2": {"0.5 eV": 51, "0.75 eV": 27, "1 eV": 23, "1.25 eV": 21, "1.5 eV": 16, "2 eV": 7.2, "3 eV": 8.0, "5 eV": 7.6}, "plasmonic_quality_−ε1/ε2_at_633_nm": 1.1, "colour_CIELAB": {"L*": 80, "a*": -1, "b*": 32, "C*": 32}, "sunlight_absorbed_by_an_opaque_piece_percent": 34, "daylight_through_a_10_nm_film_percent": 50, "width_of_hyperbolic_range_eV": 0.0, "absorption_of_a_small_sphere_in_water_um2_per_um3": {"400 to 700 nm": 29, "700 to 1350 nm": 4.8}, "mean_interband_ε2_from_800_to_2500_nm": 25}, "ground_state": {"method": "r²SCAN", "program": "dft", "energy_above_hull_meV_per_atom": 45, "magnetic_order": "none"}, "notes_on_the_results": {"notes": ["The free electrons' plasma energy is 5.73 eV (6.2 across c and 4.6 along c). The plasmon is given for light polarised across c, where the crystal conducts best. That polarisation's ε₁ first rises through zero at 2.73 eV, but with an ε₂ of 5.0 that is too damped to count as a plasmon. With such a loss a zero counts only if its width is under a fifth of its energy, and this one's width is 0.74 eV. The lowest zero that is sharp, or has little loss, is the plasmon at 13.61 eV.", "Up to 8 eV, the mean ε₂ of the transitions between bands has a local peak of 12 at 3.8 eV. For light polarised across c, the ε₂ of the transitions between bands is already over 1 at 0.3 eV, the lowest energy that is looked at, so no onset is given. A clear window, in which it stays under 1 just above the plasmon, is looked for only where the plasmon lies under 5 eV.", "At 633 nm, by axis, ε is −11 + 8.3i across c and −6.2 + 7.1i along c. Depending on the polarisation, it reflects 71% across c and 61% along c, a contrast of 11 points by the unrounded values.", "Between 0.5 and 5 eV, a small sphere of it in water absorbs with its most prominent peak at 2.48 eV, where its cross-section for each volume is 50 μm² per μm³ and ε is −3.3 + 4.9i for the polarisation that absorbs most. By 5 eV that cross-section has risen further, to 69. The sphere's plasmon needs ε₁ near −3.5 and a small ε₂.", "From 3.83 eV to 4.68 eV, ε₁ is negative for one polarisation and positive for another, and that is the widest of several such stretches. But to count as hyperbolic it has to be larger in size than ε₂ in both, and no such range is 0.05 eV wide. Within that stretch it comes nearest at 4.48 eV, where ε is −1.9 + 8.6i across c and 1.4 + 9.1i along c.", "The remaining notes are on the crystal's structure and ground state.", "The crystal lies 45 meV per atom above another structure of this formula, one from the Materials Project in space group I4/mmm."]}, "run_times": {"this_property": ["r²SCAN single point with independent-particle optics (10 atoms, 294 k-points, 147-point k-mesh for the optics, 142 bands, k·p interpolation between the k-points): 1.9 min on 4 vCPUs (Intel Xeon)."]}}